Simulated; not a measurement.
{"series": "The ions of Hf(OH)3X, in the gas", "what_changes": "the ligand X", "about": "These values are gathered from the members' own records, and the series may have further members that aren't given here. A pair of members is compared in the methods that have both. The methods disagree on it if two put it in opposite orders, each by more than any stated margin, and it's otherwise too close to tell if one is within that margin. Signs are counted likewise. A percentage is null where the mean size is within the margin. Agreement between methods doesn't show that they're right.", "quantities": [{"quantity": "the vertical ionisation energy, in eV", "methods_and_checks": ["Single points in PySCF, in a triple-zeta basis with diffuse functions (quadruple zeta for CCSD(T)), on ωB97X-D3(BJ) structures, with a shared spin–orbit shift and, unless the value is vertical, zero-point energy. A member may never have been made. The check that follows covers only the members that are marked as within it. On 24 measured vertical ionisation energies of transition metals' compounds (d⁰ and d¹⁰ halides and oxides, metallocenes and two carbonyls), ωB97M-V is off by a mean of 0.22 eV (2.3%), which passes the limit of 5% that was set beforehand, as do its trends."], "members": [{"member": "HfCp(OH)3 (X = Cp)", "ωB97M-V": 9.06, "PBE0-D3(BJ)": 8.91, "r²SCAN-D4": 8.7, "B2GP-PLYP-D3(BJ)": 9.08}, {"member": "HfF(OH)3 (X = F)", "ωB97M-V": 11.53, "PBE0-D3(BJ)": 11.03, "r²SCAN-D4": 10.64, "B2GP-PLYP-D3(BJ)": 11.44, "CCSD(T)": 11.7}, {"member": "HfCl(OH)3 (X = Cl)", "ωB97M-V": 11.15, "PBE0-D3(BJ)": 10.74, "r²SCAN-D4": 10.36, "B2GP-PLYP-D3(BJ)": 11.13, "CCSD(T)": 11.2}, {"member": "Hf(NMe2)(OH)3 (X = NMe2, dimethylamido)", "ωB97M-V": 7.99, "PBE0-D3(BJ)": 7.85, "r²SCAN-D4": 7.73, "B2GP-PLYP-D3(BJ)": 8.01, "CCSD(T)": 8.11}, {"member": "Hf(OH)4 (X = OH, hydroxo)", "ωB97M-V": 11.08, "PBE0-D3(BJ)": 10.52, "r²SCAN-D4": 10.05, "B2GP-PLYP-D3(BJ)": 11.11, "CCSD(T)": 11.25}], "agreement": {"margin": 0.05, "all methods": {"on_each_member's_sign": {"agree": 5, "disagree": 0}, "on_each_pair's_order": {"agree": 9, "disagree": 0, "too_close_to_tell": 1}}, "PBE0-D3(BJ) against ωB97M-V": {"on_each_member's_sign": {"agree": 5, "disagree": 0}, "on_each_pair's_order": {"agree": 10, "disagree": 0}, "mean_difference": -0.352, "mean_absolute_difference_as_percent_of_the_mean_size": 3.5, "mean_absolute_difference_in_changes_between_members_as_percent_of_their_mean_size": 13.0}, "r²SCAN-D4 against ωB97M-V": {"on_each_member's_sign": {"agree": 5, "disagree": 0}, "on_each_pair's_order": {"agree": 10, "disagree": 0}, "mean_difference": -0.666, "mean_absolute_difference_as_percent_of_the_mean_size": 6.6, "mean_absolute_difference_in_changes_between_members_as_percent_of_their_mean_size": 22.6}, "B2GP-PLYP-D3(BJ) against ωB97M-V": {"on_each_member's_sign": {"agree": 5, "disagree": 0}, "on_each_pair's_order": {"agree": 9, "disagree": 0, "too_close_to_tell": 1}, "mean_difference": -0.008, "mean_absolute_difference_as_percent_of_the_mean_size": 0.4, "mean_absolute_difference_in_changes_between_members_as_percent_of_their_mean_size": 3.1}, "CCSD(T) against ωB97M-V": {"on_each_member's_sign": {"agree": 4, "disagree": 0}, "on_each_pair's_order": {"agree": 5, "disagree": 0, "too_close_to_tell": 1}, "mean_difference": 0.127, "mean_absolute_difference_as_percent_of_the_mean_size": 1.2, "mean_absolute_difference_in_changes_between_members_as_percent_of_their_mean_size": 3.8}}}, {"quantity": "the adiabatic ionisation energy, in eV", "methods_and_checks": ["Single points in PySCF, in a triple-zeta basis with diffuse functions (quadruple zeta for CCSD(T)), on ωB97X-D3(BJ) structures, with a shared spin–orbit shift and, unless the value is vertical, zero-point energy. A member may never have been made. Each ion has the lowest form that any start reached. Other isomers weren't searched for, and may lie lower. The check that follows covers only the members that are marked as within it. On 23 measured adiabatic ionisation energies of transition metals' compounds (small oxides, carbonyls, Cp compounds and three monofluorides), ωB97M-V is off by a mean of 0.22 eV (2.9%), which passes the limit of 5% that was set beforehand, as do its trends."], "members": [{"member": "HfCp(OH)3 (X = Cp)", "ωB97M-V": 8.26, "PBE0-D3(BJ)": 8.19, "r²SCAN-D4": 8.07, "B2GP-PLYP-D3(BJ)": 8.29}, {"member": "HfF(OH)3 (X = F)", "ωB97M-V": 10.94, "PBE0-D3(BJ)": 10.7, "r²SCAN-D4": 10.56, "B2GP-PLYP-D3(BJ)": 11.01, "CCSD(T)": 11.11}, {"member": "HfCl(OH)3 (X = Cl)", "ωB97M-V": 10.62, "PBE0-D3(BJ)": 10.42, "r²SCAN-D4": 10.34, "B2GP-PLYP-D3(BJ)": 10.65, "CCSD(T)": 10.75}, {"member": "Hf(NMe2)(OH)3 (X = NMe2, dimethylamido)", "ωB97M-V": 7.42, "PBE0-D3(BJ)": 7.3, "r²SCAN-D4": 7.22, "B2GP-PLYP-D3(BJ)": 7.44, "CCSD(T)": 7.51}, {"member": "Hf(OH)4 (X = OH, hydroxo)", "ωB97M-V": 10.46, "PBE0-D3(BJ)": 10.22, "r²SCAN-D4": 10.09, "B2GP-PLYP-D3(BJ)": 10.53, "CCSD(T)": 10.63}], "agreement": {"margin": 0.05, "all methods": {"on_each_member's_sign": {"agree": 5, "disagree": 0}, "on_each_pair's_order": {"agree": 10, "disagree": 0}}, "PBE0-D3(BJ) against ωB97M-V": {"on_each_member's_sign": {"agree": 5, "disagree": 0}, "on_each_pair's_order": {"agree": 10, "disagree": 0}, "mean_difference": -0.174, "mean_absolute_difference_as_percent_of_the_mean_size": 1.8, "mean_absolute_difference_in_changes_between_members_as_percent_of_their_mean_size": 4.9}, "r²SCAN-D4 against ωB97M-V": {"on_each_member's_sign": {"agree": 5, "disagree": 0}, "on_each_pair's_order": {"agree": 10, "disagree": 0}, "mean_difference": -0.284, "mean_absolute_difference_as_percent_of_the_mean_size": 3.0, "mean_absolute_difference_in_changes_between_members_as_percent_of_their_mean_size": 5.9}, "B2GP-PLYP-D3(BJ) against ωB97M-V": {"on_each_member's_sign": {"agree": 5, "disagree": 0}, "on_each_pair's_order": {"agree": 10, "disagree": 0}, "mean_difference": 0.044, "mean_absolute_difference_as_percent_of_the_mean_size": 0.5, "mean_absolute_difference_in_changes_between_members_as_percent_of_their_mean_size": 1.5}, "CCSD(T) against ωB97M-V": {"on_each_member's_sign": {"agree": 4, "disagree": 0}, "on_each_pair's_order": {"agree": 6, "disagree": 0}, "mean_difference": 0.14, "mean_absolute_difference_as_percent_of_the_mean_size": 1.4, "mean_absolute_difference_in_changes_between_members_as_percent_of_their_mean_size": 2.6}}}, {"quantity": "the peak of the total cross section for ionisation by electrons, in Å²", "methods_and_checks": ["The binary-encounter-Bethe (BEB) model, on PySCF's Hartree–Fock orbitals with its threshold moved to DFT's ionisation energy, or on G₀W₀'s levels from ωB97X-D3(BJ). Both have core potentials beyond Ne. On 1 measured peak cross section of a transition metal's compound, BEB on Hartree–Fock's levels is off by 0.30 Å² (2.0%), but that is too few to judge."], "members": [{"member": "HfCp(OH)3 (X = Cp)", "BEB on Hartree–Fock's levels": 19.4, "BEB on G₀W₀'s levels": 22.6}, {"member": "HfF(OH)3 (X = F)", "BEB on Hartree–Fock's levels": 9.69, "BEB on G₀W₀'s levels": 11.5}, {"member": "HfCl(OH)3 (X = Cl)", "BEB on Hartree–Fock's levels": 12.1, "BEB on G₀W₀'s levels": 13.8}, {"member": "Hf(NMe2)(OH)3 (X = NMe2, dimethylamido)", "BEB on Hartree–Fock's levels": 17.0, "BEB on G₀W₀'s levels": 19.7}, {"member": "Hf(OH)4 (X = OH, hydroxo)", "BEB on Hartree–Fock's levels": 11.1, "BEB on G₀W₀'s levels": 12.8}], "agreement": {"BEB on G₀W₀'s levels against BEB on Hartree–Fock's levels": {"on_each_member's_sign": {"agree": 5, "disagree": 0}, "on_each_pair's_order": {"agree": 10, "disagree": 0}, "mean_difference": 2.22, "mean_absolute_difference_as_percent_of_the_mean_size": 16.0, "mean_absolute_difference_in_changes_between_members_as_percent_of_their_mean_size": 15.8}}}, {"quantity": "the mean static electronic polarisability, in Å³", "methods_and_checks": ["ωB97M-V without its VV10 term, in PySCF, with all electrons in x2c-TZVPPall and diffuse functions. The polarisability is the electronic part alone, from the dipole in small static fields. The check that follows covers only the members that are marked as within it. On 16 measured polarisabilities (of hydrides, halides, three metallocenes and OsO4), ωB97M-V is off by a mean of 0.31 Å³ (3.6%), which passes the limit of 6% that was set beforehand, as do its trends."], "members": [{"member": "HfCp(OH)3 (X = Cp)", "ωB97M-V": 15.0}, {"member": "HfF(OH)3 (X = F)", "ωB97M-V": 7.37}, {"member": "HfCl(OH)3 (X = Cl)", "ωB97M-V": 9.62}, {"member": "Hf(NMe2)(OH)3 (X = NMe2, dimethylamido)", "ωB97M-V": 13.0}, {"member": "Hf(OH)4 (X = OH, hydroxo)", "ωB97M-V": 8.18}]}]}